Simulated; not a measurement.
{"formula": "MgAg9Al2", "space_group": "P4/mmm", "property": "optical response and colour of a metal", "method": {"name": "r²SCAN", "program": "dft", "known_error": "In our tests on 21 metals, its reflectance near 633 nm missed the measured one by 4 percentage points in the median, but by 19 to 28 in copper, TiN and AuAl₂, and in an earlier test by 38 in VN."}, "notes": ["The spectrum is that of independent particles, without local fields or spin–orbit coupling. The free electrons' damping isn't calculated, but taken as 0.1 eV. The transitions between bands are smeared by 0.1 eV, and their lifetimes, which would smooth peaks and dips, are left out.", "A reflectance is a flat surface's at normal incidence, and the colour is that of its mirror reflection in daylight. They and ε are means over polarisations. The film is free-standing and has that mean ε, and the sunlight is AM1.5G. The sphere is far smaller than the wavelength, and a value for a range is a mean over photon energy. The dip is the lowest clear local minimum from 390 to 750 nm, and its place is only rough.", "r²SCAN puts the filled d bands of Ag too high, so any transitions from them begin too low, in a true metal by some tenths of an eV.", "The lowest plasmon is taken as the first energy at which ε₁ rises through zero with an ε₂ under 2, or under 5 if that zero is sharp."], "values": {"unscreened_plasma_energy_of_free_electrons_eV": 7.66, "least_unscreened_plasma_energy_over_polarisations_eV": 7.18, "polarisation_of_plasmon_and_onset": "none, as they are those of the mean ε", "lowest_plasmon_eV": null, "interband_onset_eV": null, "reflectance_percent": {"450 nm": 54, "550 nm": 75, "633 nm": 81, "650 nm": 82}, "permittivity_at_633_nm": {"ε1": -14, "ε2": 6.9}, "dip_in_reflectance": {"wavelength_nm": 440, "reflectance_percent": 53}, "interband_ε2": {"0.5 eV": 72, "0.75 eV": 28, "1 eV": 11, "1.25 eV": 5.2, "1.5 eV": 4.2, "2 eV": 6.2, "3 eV": 7.8, "5 eV": 3.7}, "plasmonic_quality_−ε1/ε2_at_633_nm": 2.1, "colour_CIELAB": {"L*": 89, "a*": -1, "b*": 16, "C*": 16}, "sunlight_absorbed_by_an_opaque_piece_percent": 17, "daylight_through_a_10_nm_film_percent": 43, "width_of_hyperbolic_range_eV": 0.0, "absorption_of_a_small_sphere_in_water_um2_per_um3": {"400 to 700 nm": 27, "700 to 1350 nm": 1.2}, "mean_interband_ε2_from_800_to_2500_nm": 19}, "structure": {"cell": {"a": 4.092, "c": 12.14}, "sites": [["Mg", "1a", 0, 0, 0], ["Ag", "1c", 0.5, 0.5, 0], ["Ag", "2e", 0, 0.5, 0.5], ["Ag", "2h", 0.5, 0.5, 0.3358], ["Ag", "4i", 0, 0.5, 0.1716], ["Al", "2g", 0, 0, 0.3356]], "relaxed_in": "r²SCAN", "starting_structure": "a calculated one from the Alexandria database"}, "ground_state": {"method": "r²SCAN", "program": "dft", "energy_above_hull_meV_per_atom": 33, "magnetic_order": "none"}, "notes_on_the_results": {"notes": ["The free electrons' plasma energy is 7.66 eV (7.9 across c and 7.2 along c). The mean ε₁ first rises through zero at 7.47 eV, but with an ε₂ of 2.4 that is too damped to count as a plasmon. With such a loss a zero counts only if its width is under a fifth of its energy, and this one's width is more than that energy. The mean ε has no plasmon up to 22 eV.", "Up to 8 eV, the mean ε₂ of the transitions between bands has a local peak of 7.8 at 3.0 eV. It is already over 1 at 0.3 eV, the lowest energy that is looked at, so no onset is given.", "At 633 nm, depending on the polarisation, it reflects 80% across c and 82% along c, a contrast of 2 points.", "The absorption of a small sphere of it in water has no strong, clear peak between 0.5 and 5 eV, but rises to 112 μm² per μm³ by 5 eV. The sphere's plasmon needs ε₁ near −3.5 and a small ε₂.", "From 7.31 eV to 7.67 eV, ε₁ is negative for one polarisation and positive for another, and that is the widest of several such stretches. But to count as hyperbolic it has to be larger in size than ε₂ in both, and no such range is 0.05 eV wide. Within that stretch it comes nearest at 7.41 eV, where ε is −0.07 + 2.4i across c and 0.08 + 2.4i along c."]}, "run_times": {"this_property": ["r²SCAN single point with independent-particle optics (12 atoms, 288 k-points, 158 bands, k·p interpolation between the k-points): 2.4 min on 4 vCPUs (Intel Xeon)."]}}